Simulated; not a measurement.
{"formula": "Sm2Ti2O5S2", "space_group": "I4/mmm", "property": "relaxed structure and ground state", "method": {"name": "SCAN", "program": "VASP 6.6.1", "in_general": "The crystal is relaxed with density functional theory in VASP, a plane-wave PAW code, using SCAN, a meta-GGA functional, with spin. DFT starts from a learned potential's guess (PET-MAD or PET-OMat) where that lies near the starting structure, and from the starting structure too where the guess goes far. A few collinear magnetic orders are tried wherever a moment survives, and the relaxation keeps the starting symmetry unless such an order lowers it. All this is at 0 K, for perfectly ordered crystals, without zero-point energy, spin–orbit coupling, a Hubbard U or long-range dispersion forces. VASP gives the energies, forces and stresses, and our own optimiser moves the atoms and the cell, with the stress corrected for the finite cutoff.", "caveats": ["Holding 4f in the core can leave false steps in formation energy against La and Lu, which keep it in the valence. We haven't measured them in SCAN. A frozen 4f shell overstates the lanthanides' contraction. In our r²SCAN tests against measured cells, insulators' volumes were typically 2% too large with Pr or Nd and 1 to 2% too small with Dy to Tm, against 0.5% too large with Y, La or Lu.", "Our PAW files hold the 4f electrons of Sm in the core, as those of a trivalent ion, so its 4f moments and levels are left out unless a method treats that shell by name."]}, "notes": ["Sm is calculated as trivalent, with its 4f electrons held in the core, so their moment and levels are left out.", "Holding 4f in the core can leave false steps in formation energy against La and Lu, which keep it in the valence. We haven't measured them in SCAN. A frozen 4f shell overstates the lanthanides' contraction. In our r²SCAN tests against measured cells, insulators' volumes were typically 2% too large with Pr or Nd and 1 to 2% too small with Dy to Tm, against 0.5% too large with Y, La or Lu."], "values": {"volume_Å3_per_atom": 15.21, "density_g_per_cm3": 5.36, "formation_energy_eV_per_atom": -3.214, "band_gap_eV": 1.17, "least_direct_gap_eV": 1.17, "magnetic_order_without_4f_moments": "none"}, "structure": {"cell": {"a": 3.809, "c": 23.069}, "sites": [["Sm", "4e", 0, 0, 0.3343], ["Ti", "4e", 0, 0, 0.0777], ["O", "2a", 0, 0, 0], ["O", "8g", 0, 0.5, 0.0973], ["S", "4e", 0, 0, 0.2039]], "relaxed_in": "SCAN", "starting_structure": "a measured one from the Crystallography Open Database", "before_relaxation": {"space_group": "I4/mmm", "cell": {"a": 3.819, "c": 22.964}, "sites": [["Sm", "4e", 0, 0, 0.3338], ["Ti", "4e", 0, 0, 0.0781], ["O", "2a", 0, 0, 0], ["O", "8g", 0, 0.5, 0.0975], ["S", "4e", 0, 0, 0.2037]]}}, "measured": ["Measured at an unlisted temperature: a = 3.819 Å and c = 22.964 Å (C. R. Acad. Sci. Paris, T. 1, Serie II 2, 93, 1999; COD 1009075). The relaxed volume is 0.1% smaller. In the measured cell, the relaxed fractional coordinates put every atom within 0.02 Å of its measured place."], "notes_on_the_results": {"notes": ["Relaxed Sm₂Ti₂O₅S₂: space group I4/mmm, 11 atoms in the primitive cell, 15.21 Å³ per atom, 5.36 g/cm³", "Neighbours: Sm has 4 O at 2.47 Å and 5 S (4 at 2.83 and 1 at 3.01 Å). Ti has 5 O (1 at 1.79 and 4 at 1.96 Å) and 1 S at 2.91 Å [TiO₅S octahedron, uneven bonds, angles 77 to 103°]. O1 has 2 Ti at 1.79 Å (180° apart). O2 has 2 Ti at 1.96 Å (153° apart) and 2 Sm at 2.47 Å. S has 5 Sm (4 at 2.83 and 1 at 3.01 Å) and 1 Ti at 2.91 Å. The shortest Sm–Ti distance is 3.37 Å, Ti–Ti 3.59 Å and Sm–Sm 3.81 Å.", "Formation energy: −3.214 eV per atom, from rhombohedral Sm (space group R-3m), ω-Ti (space group P6/mmm, ferrimagnetic in SCAN, unlike the real metal; SCAN puts this form 27 meV per atom lower than hcp Ti), O₂ molecules and orthorhombic S₈ (space group Fddd).", "Magnetism: no moments survive from a start with parallel spins. Sm's 4f moment is left out, since its 4f electrons are held in the core.", "Band gap (SCAN): 1.17 eV, direct, at Γ."]}, "run_times": {"this_calculation": ["VASP, SCAN single point, 2 runs (11 atoms): 90 s (25 k-points, spin-polarised, light settings) and 1.8 min (128 k-points) on 4 vCPUs (Intel Xeon).", "The learned potential PET-OMat, finite-difference Hessian to precondition DFT's relaxation (11 atoms): 13 s on 4 vCPUs (AMD EPYC).", "VASP, SCAN relaxation (11 atoms, 25 k-points, 3 steps): 2.2 min on 4 vCPUs (Intel Xeon).", "VASP, SCAN single point with band energies (11 atoms, 49 k-points, bands at 121 k-points): 9.0 min on 4 vCPUs (Intel Xeon).", "Together these used 59 vCPU-minutes."]}}